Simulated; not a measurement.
{"formula": "Sc4BiS2", "space_group": "Cmcm", "property": "surface energy and work function", "of": {"face": "(0 0 1)", "terminations": ["Sc, with S at 0.71 Å, Sc at 1.42 Å and S at 2.14 Å beneath it as cut", "ScBi, with Sc at 1.69 Å beneath it as cut"]}, "method": {"name": "r²SCAN on a slab", "program": "dft", "known_error": "In our r²SCAN tests, work functions were 0.2 eV too low on average and up to 0.7 (37 faces of 16 crystals), and five elements' mean surface energies within 21% of measurement; compounds' are untested."}, "notes": ["The surface stress is rough: in our test on one face of a metal, it went from 0.8 to 1.9 N/m with the mesh and the thickness.", "The cut breaks 12.8 Sc–Bi (3.03 to 3.38 Å), 12.8 Sc–Sc (3.37 to 3.41 Å) and 4.3 Sc–S (2.50 Å) bonds per nm², for the two new faces together.", "The slab's two sides differ, so its energy and stress are their means, and any pair of numbers is in the order of the terminations.", "The slab is bare and stoichiometric. A learned potential (PET-OMat) chose its cut and starting positions, from which r²SCAN relaxed it, with its middle held. A reconstruction may have been missed, and no other thickness was tried.", "The values leave out spin–orbit coupling."], "structure": {"cell": {"a": 3.846, "b": 12.199, "c": 12.442}, "sites": [["Sc", "4a", 0, 0, 0], ["Sc", "4c", 0, 0.425, 0.25], ["Sc", "8f", 0, 0.2599, 0.6144], ["Bi", "4c", 0, 0.1077, 0.25], ["S", "8f", 0, 0.3678, 0.0572]], "relaxed_in": "r²SCAN", "starting_structure": "a calculated one from the Alexandria database", "slab": {"atoms": 14, "thickness_A": 12.4, "surface_cell": {"a": 3.85, "b": 6.4, "gamma": 72.5}}}, "values": {"mean_surface_energy_J_per_m2": 1.18, "work_function_eV": [3.1, 3.31], "mean_tensile_surface_stress_averaged_over_directions_N_per_m": 1.0, "outer_atoms_move_out_from_slab_middle_A": [{"Sc": -0.16}, {"Sc": -0.14, "Bi": 0.01}]}, "ground_state": {"method": "r²SCAN", "program": "dft", "energy_above_hull_meV_per_atom": 9, "magnetic_order": "none"}, "notes_on_the_results": {"notes": ["Another cut of this face gives 1.14 J/m²."]}, "run_times": {"this_property": ["The learned potential PET-OMat, first guess at the structure, which DFT may not use (14 atoms): 10 s on 4 vCPUs (AMD EPYC).", "The learned potential PET-OMat, screening and relaxations of candidate slabs, 3 runs (at most 112 atoms): from 49 s (1 face) to 4.3 min (14 faces) on 16 vCPUs, summing to 6.2 min.", "r²SCAN relaxation in a fixed cell, 2 runs (cell with vacuum): 44 s (56 atoms, 15 k-points, 6 steps) and 64 s (28 atoms, 30 k-points, 5 steps) on 16 vCPUs (AMD EPYC).", "r²SCAN single point, 3 runs: from 88 s (14 atoms, 840 k-points) to 4.9 min (28 atoms, 75 k-points, cell with vacuum) on 4 vCPUs, summing to 8.5 min.", "r²SCAN single point (28 atoms, 450 k-points): 4 s on one H100 GPU.", "r²SCAN relaxation in a fixed cell, 2 runs (cell with vacuum, 5 steps): 37 s (14 atoms, 60 k-points) and 63 s (84 atoms, 9 k-points) on 16 vCPUs (AMD EPYC).", "r²SCAN single point, 4 runs: from 40 s (14 atoms, 810 k-points) to 94 s (14 atoms, 850 k-points) on 16 vCPUs (AMD EPYC), summing to 4.3 min.", "Together these used 4.3 vCPU-hours and 4 s of an H100.", "These runs were for 4 cuts of its faces together."]}}